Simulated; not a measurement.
{"formula": "Ti2NiRh5", "space_group": "Pbam", "property": "optical response and colour of a metal", "method": {"name": "r²SCAN", "program": "dft", "known_error": "In our tests on 21 metals, its reflectance near 633 nm missed the measured one by 4 percentage points in the median, but by 19 to 28 in copper, TiN and AuAl₂, and in an earlier test by 38 in VN."}, "notes": ["The spectrum is that of independent particles, without local fields or spin–orbit coupling. The free electrons' damping isn't calculated, but taken as 0.1 eV. The transitions between bands are smeared by 0.1 eV, and their lifetimes, which would smooth peaks and dips, are left out.", "A reflectance is a flat surface's at normal incidence, and the colour is that of its mirror reflection in daylight. They and ε are means over polarisations. The film is free-standing and has that mean ε, and the sunlight is AM1.5G. The sphere is far smaller than the wavelength, and a value for a range is a mean over photon energy.", "The lowest plasmon is taken as the first energy at which ε₁ rises through zero with an ε₂ under 2, or under 5 if that zero is sharp. The strongest peak of energy loss can lie far higher. Over 8 eV ε₁ often grazes zero, so the plasmon can be many eV wide, and another zero could have counted. Its energy hasn't been tested against measurement."], "structure": {"cell": {"a": 5.335, "b": 10.645, "c": 3.818}, "sites": [["Ti", "4g", 0.2383, 0.3738, 0], ["Ni", "2b", 0, 0, 0.5], ["Rh", "2d", 0, 0.5, 0.5], ["Rh", "4g", 0.2313, 0.1204, 0], ["Rh", "4h", 0.0177, 0.752, 0.5]], "relaxed_in": "r²SCAN", "starting_structure": "a calculated one from the Alexandria database"}, "values": {"unscreened_plasma_energy_of_free_electrons_eV": 4.7, "least_unscreened_plasma_energy_over_polarisations_eV": 4.33, "polarisation_of_plasmon_and_onset": "along a", "lowest_plasmon_eV": 9.89, "interband_onset_eV": null, "reflectance_percent": {"450 nm": 72, "550 nm": 63, "633 nm": 65, "650 nm": 65}, "permittivity_at_633_nm": {"ε1": 1.8, "ε2": 45}, "interband_ε2": {"0.5 eV": 55, "0.75 eV": 49, "1 eV": 46, "1.25 eV": 41, "1.5 eV": 40, "2 eV": 43, "3 eV": 29, "5 eV": 6.8}, "colour_CIELAB": {"L*": 84, "a*": 4, "b*": -5, "C*": 6}, "sunlight_absorbed_by_an_opaque_piece_percent": 34, "daylight_through_a_10_nm_film_percent": 9, "width_of_hyperbolic_range_eV": 0.0, "absorption_of_a_small_sphere_in_water_um2_per_um3": {"400 to 700 nm": 6.3, "700 to 1350 nm": 3.0}, "mean_interband_ε2_from_800_to_2500_nm": 45}, "ground_state": {"method": "r²SCAN", "program": "dft", "energy_above_hull_meV_per_atom": 3, "magnetic_order": "none"}, "notes_on_the_results": {"notes": ["The free electrons' plasma energy is 4.70 eV (4.9 along a, 4.3 along b and 4.8 along c). The plasmon is given for light polarised along a, where the crystal conducts best. That polarisation's ε₁ first rises through zero at 0.70 eV, but with an ε₂ of 56 that is too damped to count as a plasmon. The lowest zero that is sharp, or has little loss, is the plasmon at 9.89 eV.", "For light polarised along a, the ε₂ of the transitions between bands is already over 1 at 0.3 eV, the lowest energy that is looked at, so no onset is given. A clear window, in which it stays under 1 just above the plasmon, is looked for only where the plasmon lies under 5 eV.", "The absorption of a small sphere of it in water has no strong, clear peak between 0.5 and 5 eV, but rises to 59 μm² per μm³ by 5 eV. The sphere's plasmon needs ε₁ near −3.5 and a small ε₂.", "From 0.71 eV to 0.94 eV, ε₁ is negative for one polarisation and positive for another. But to count as hyperbolic it has to be larger in size than ε₂ in both, and no such range is 0.05 eV wide. Within that stretch it comes nearest at 0.77 eV, where ε is 3.4 + 59i along a, 0.82 + 56i along b and −10 + 48i along c."]}, "run_times": {"this_property": ["r²SCAN single point with independent-particle optics (16 atoms, 288 k-points, 144-point k-mesh for the optics, 278 bands, k·p interpolation between the k-points): 6.5 min on 4 vCPUs (AMD EPYC)."]}}